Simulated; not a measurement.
{"formula": "Ti2Ni2IrPtGa2", "space_group": "Pm", "property": "magnetic ground state among collinear orders", "method": {"name": "r²SCAN", "program": "dft", "known_error": "On metals of V to Ni other than oxides and halides in our tests, it told rightly whether a magnet has a net moment or is an antiferromagnet in 82 of 96, made strong magnets' net moments 14% too large on average, and gave moments to 13 of 22 that have no magnetic order. Its competing phases and elements may have used any of our builds. Put on one zero, their energies agreed within 0.13 meV per atom in nine of ten, but about one magnetic run in fifty ended in another state."}, "notes": ["The moments are spins alone, and a site's is that within a sphere whose radius is about 0.4 of its atom's shortest bond.", "A label such as Ni2 counts that element's sites, in the structure's order.", "The values with spin–orbit coupling rest on a further run, with no atom moved and the spins started along c. All the others leave it out."], "caution": "Some of these results are doubtful; see the notes after them.", "structure": {"cell": {"a": 4.51, "b": 4.427, "c": 5.473, "beta": 90.44}, "sites": [["Ti", "1a", 0, 0, 0], ["Ti", "1b", 0.3772, 0.5, 0.4882], ["Ni", "1a", 0.503, 0, 0.744], ["Ni", "1b", 0.8614, 0.5, 0.2462], ["Ir", "1a", 0.4918, 0, 0.2441], ["Pt", "1b", 0.8807, 0.5, 0.747], ["Ga", "1a", 0.9856, 0, 0.4944], ["Ga", "1b", 0.3877, 0.5, 0.9941]], "relaxed_in": "r²SCAN", "starting_structure": "a calculated one from the Open Quantum Materials Database"}, "values": {"magnetic_order": "ferromagnetic", "kind_of_order_is_decided_in_this_method": false, "net_moment_μB_per_formula_unit": 0.1, "magnetisation_T": 0.011, "site_moments_μB": {"Ni2": 0.07}, "spin_polarisation_at_fermi_level_percent": -2, "with_spin_orbit": {"net_spin_moment_μB_per_formula_unit": 0.15}, "without_it_on_the_same_k_points": {"net_spin_moment_μB_per_formula_unit": 0.21}, "list_of_orders": [{"order": "parallel spins", "energy_meV_per_magnetic_atom": 0}, {"order": "no moments", "energy_meV_per_magnetic_atom": 0.1}]}, "ground_state": {"method": "r²SCAN", "program": "dft", "energy_above_hull_meV_per_atom": 21}, "notes_on_the_results": {"notes": ["By their coarse meshes of k-points, the list's energies can be several meV off.", "The polarisation is averaged over about 0.1 eV, and is negative since it favours the minority spin.", "The crystal's relaxation began in space group P-4m2 with 8 atoms in the primitive cell, and didn't keep that symmetry.", "The magnetic order is undecided, since the lowest states are too close to rank with confidence. The values are for one of them. DFT often gives a metal weak moments that the real one lacks, so this one's may not be real.", "This is the lowest state found from six collinear starts. The list's distances and energies, per magnetic atom, are from rougher runs with fewer k-points, on the structure relaxed from parallel spins. With the full k-points, and relaxed only where that promised a gain, the best other state lies 0.2 meV per magnetic atom higher. The atoms that count as magnetic here are half of the Ni."]}}